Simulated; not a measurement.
{"formula": "K3Al2(AsO4)3", "space_group": "Pna2_1", "property": "Bader charges", "method": {"name": "r²SCAN, with Bader's analysis of the density", "program": "our DFT code", "known_error": "In our tests on over 100 crystals, our DFT code's and VASP's mean charges of an element differed by 0.01 e in the median, and by about 0.3 e at most, in perchlorates, where our DFT code's match a calculation with all the electrons."}, "notes": ["Sites are numbered by element in the order of the structure's list, and are given only where an element's atoms differ by 0.05 e or more.", "A Bader charge is not an oxidation state: in a salt it's usually smaller, and in an alloy it also counts how the atoms share the space.", "Our own script averages the atoms' charges, and gives any maximum of the density on a bond between two like atoms of a non-metal or metalloid to those atoms.", "The remaining notes are on the crystal's structure and ground state.", "The gap in r²SCAN is typically 20 to 30% too narrow, by our tests."], "values": {"mean_charges_e": {"K": 0.89, "Al": 2.58, "As": 2.85, "O": -1.37}, "charges_of_unlike_sites_e": {"As1": 2.86, "As2": 2.88, "As3": 2.81, "O1": -1.42, "O2": -1.42, "O3": -1.41, "O4": -1.27, "O5": -1.44, "O6": -1.23, "O7": -1.24, "O8": -1.44, "O9": -1.4, "O10": -1.41, "O11": -1.43, "O12": -1.27}, "mean_basin_volumes_Å3": {"K": 20.9, "Al": 3.6, "As": 8.0, "O": 19.1}}, "structure": {"cell": {"a": 8.84, "b": 17.465, "c": 8.692}, "sites": [["K", "4a", 0.0091, 0.097, 0], ["K", "4a", 0.0497, 0.8548, 0.0317], ["K", "4a", 0.1788, 0.4895, 0.7235], ["Al", "4a", 0.1319, 0.3324, 0.1855], ["Al", "4a", 0.1523, 0.6605, 0.1947], ["As", "4a", 0.1559, 0.2845, 0.8404], ["As", "4a", 0.2069, 0.6864, 0.8292], ["As", "4a", 0.2356, 0.9974, 0.7555], ["O", "4a", 0.0187, 0.29, 0.7045], ["O", "4a", 0.0247, 0.6584, 0.8072], ["O", "4a", 0.0686, 0.2906, 0.0139], ["O", "4a", 0.0742, 0.0314, 0.6867], ["O", "4a", 0.1203, 0.5628, 0.2205], ["O", "4a", 0.171, 0.1269, 0.2528], ["O", "4a", 0.2115, 0.8488, 0.3091], ["O", "4a", 0.2089, 0.4216, 0.1423], ["O", "4a", 0.2176, 0.1923, 0.8339], ["O", "4a", 0.2201, 0.779, 0.7701], ["O", "4a", 0.2346, 0.6913, 0.0221], ["O", "4a", 0.233, 0.9735, 0.9398]], "relaxed_in": "r²SCAN", "starting_structure": "a measured one from the Crystallography Open Database"}, "ground_state": {"method": "r²SCAN", "program": "our DFT code", "energy_above_hull_meV_per_atom": 9, "magnetic_order": "none"}, "notes_on_the_results": {"notes": ["The basins leave out 4% of the cell, where the density is under 0.001 electrons per bohr³."]}, "run_times": {"this_property": ["Our DFT code, r²SCAN single point with Bader charges (80 atoms, 36 k-points): 98 s on 16 vCPUs (AMD EPYC)."]}}